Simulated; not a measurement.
{"formula": "GdNbO4", "space_group": "P2/c", "property": "relaxed structure and formation energy", "method": {"name": "r²SCAN", "program": "dft", "known_error": "On oxides and halides in our tests, it missed measured formation enthalpies by 0.07 eV per atom and volumes by 1% on average. Its competing phases and elements may have used one too. Put on one zero, their energies agreed within 0.13 meV per atom in nine of ten, but about one magnetic run in fifty ended in another state."}, "notes": ["A learned potential took the relaxation's first steps, and DFT finished it. No distortion of lower symmetry was looked for, except any that an order of spins or orbitals brings, so the crystal may be unstable against one.", "The hull is built from a list of measured and predicted phases of these elements, in the same method. Most of those were relaxed by a learned potential and then loosely by DFT, which in a few left the potential's cell as it was.", "In our tests the cohesive energies of 22 transition metals missed by 0.4 eV per atom on average, and a compound carries its elements' errors in proportion.", "A label such as O1 counts that element's sites, in the structure's order.", "The formation energy is relative to ferromagnetic hcp Gd, bcc Nb and O₂ molecules.", "In a wide-gap oxide of Ti, V, Nb, Ta, Mo or W, the gap in r²SCAN is typically 0 to 15% below the measured edge of absorption, by our tests.", "r²SCAN can choose the wrong magnetic order, or give one to a crystal that really has none."], "caution": "Some of these results are doubtful; see the notes after them.", "structure": {"cell": {"a": 5.154, "b": 5.495, "c": 5.363, "beta": 95.86}, "sites": [["Gd", "2e", 0, 0.2404, 0.25], ["Nb", "2f", 0.5, 0.6999, 0.25], ["O", "4g", 0.2555, 0.0836, 0.5995], ["O", "4g", 0.2668, 0.4397, 0.9811]], "relaxed_in": "r²SCAN", "before_relaxation": {"source": "a calculated one from the Alexandria database", "space_group": "P2/c", "cell": {"a": 5.201, "b": 5.563, "c": 5.42, "beta": 95.97}, "sites": [["Gd", "2e", 0, 0.2405, 0.25], ["Nb", "2f", 0.5, 0.6997, 0.25], ["O", "4g", 0.2534, 0.083, 0.5992], ["O", "4g", 0.2656, 0.4398, 0.9825]]}}, "values": {"formation_energy_eV_per_atom": -3.409, "energy_above_hull_meV_per_atom": 0, "cohesive_energy_eV_per_atom": 7.05, "band_gap_eV": 3.86, "gap_is_direct": false, "least_direct_gap_eV": 4.09, "density_g_per_cm3": 6.9, "volume_Å3_per_atom": 12.59, "magnetic_order": "antiferromagnetic", "kind_of_order_is_decided_in_this_method": true, "net_moment_μB_per_formula_unit": 0.0, "dimensions_of_bonding": 3, "is_polar": false, "nearest_neighbours_Å": {"Nb–O": 1.86, "Gd–O": 2.34}, "neighbours": {"Gd": "8 O at 2.34 to 2.48 Å", "Nb": "6 O (2 at 1.86, 2 at 1.97 and 2 at 2.28 Å)", "O1": "1 Nb at 1.86 Å and 2 Gd at 2.34 and 2.40 Å", "O2": "2 Nb at 1.97 and 2.28 Å and 2 Gd at 2.36 and 2.48 Å"}, "shortest_distances_of_other_pairs_Å": {"Nb–Nb": 3.47, "Gd–Nb": 3.54, "Gd–Gd": 3.76}, "lowest_mixture_of_other_formulas": [{"formula": "Gd3NbO7", "space_group": "C222_1", "share_of_atoms": 0.611, "formation_energy_eV_per_atom": -3.56, "structure_is_from": "the Materials Project"}, {"formula": "Nb2O5", "space_group": "C2/c", "share_of_atoms": 0.389, "formation_energy_eV_per_atom": -2.889, "structure_is_from": "the Materials Project"}], "energy_above_that_mixture_meV_per_atom": -110}, "measured": ["Measured on GdNbO4 (monoclinic fergusonite, C2/c): band gap 4.93 eV (powder, UV-vis diffuse reflectance).", "Measured on GdNbO4 (C2/c): optical gap 4.93 eV (from a fit that allows for excitons, at an unstated temperature, by diffuse reflectance, on a powder)."], "notes_on_the_results": {"notes": ["Through its 8 O, Gd shares edges with 4 Gd and 4 Nb, and corners with 4 Nb. Through its 6 O, Nb shares edges with 4 Gd and 2 Nb, and corners with 4 Gd.", "Another structure of this formula, one from the Materials Project in space group C2/c, lies 3 meV per atom below the crystal, which counts as a tie, and has nearly the same volume.", "The relaxed crystal is itself among the listed phases, one built by analogy.", "The band gap is indirect, from Γ to a point near k = (0.37, 0.5, 0.33). The least direct gap lies at Γ. Here k is in the reciprocal axes of the conventional cell."]}, "run_times": {"relaxation_and_ground_state": ["The learned potential PET-OMat, first guess at the structure, which DFT may not use (12 atoms): 7 s on 4 vCPUs (Intel Xeon).", "r²SCAN single point, 8 runs (12 atoms, spin-polarised): from 6 s to 12 s (both of those: 72 k-points, light settings) on 4 vCPUs (AMD EPYC), summing to 64 s.", "r²SCAN single point, 12 runs (spin-polarised): from 6 s (24 atoms, 36 k-points, light settings) to 17 s (12 atoms, 280 k-points) on 16 vCPUs (AMD EPYC), summing to 1.7 min.", "r²SCAN relaxation (12 atoms, 60 k-points, spin-polarised, 7 steps): 11 s on 16 vCPUs (AMD EPYC).", "r²SCAN single point with band energies, 3 runs (12 atoms, 280 k-points, spin-polarised): from 17 s (bands at 20 k-points) to 26 s (bands at 148 k-points) on 16 vCPUs (AMD EPYC), summing to 62 s.", "Together these used 52 vCPU-minutes."]}}